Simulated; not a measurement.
{"formula": "ZnSnSbAs", "space_group": "Cc", "property": "refractive index and optical absorption", "method": {"name": "r²SCAN+rVV10 by independent particles, moved to HSE06's gap, without excitons, local fields, phonons or spin–orbit coupling", "program": "dft", "known_error": "In our tests on 54 crystals with direct gaps over 1.2 eV, it missed the refractive index measured below the gap by 3% on average, while Abbe numbers were about a quarter too high, and absorption near the edge was often only half the measured."}, "notes": ["The remaining notes are on the crystal's structure and ground state.", "The ground state's two gaps alone don't show whether spin–orbit coupling has inverted the bands.", "With spin–orbit coupling a gap in r²SCAN+rVV10 is usually too narrow, unless the bands are inverted, so it needn't be nearer the real one than the gap without."], "caution": "Some of these results are doubtful; see the notes after them.", "values": {"refractive_index_at_long_wavelengths": 3.81, "electronic_permittivity": 14.5, "refractive_index_at_589_nm": 4.42, "refractive_index_at_589_nm_by_polarisation": {"at 4° from c": 3.86, "along b": 4.61, "nearly perpendicular to the bc plane": 4.79}, "birefringence_at_long_wavelengths": 0.338, "birefringence_at_589_nm": 0.93, "abbe_number": null, "onset_of_direct_absorption_at_1_per_μm_eV": 0.68, "onset_above_band_gap_eV": 0.16, "onset_of_direct_absorption_at_10_per_μm_eV": 1.68, "direct_absorption_at_589_nm_per_μm": 38, "efficiency_of_an_ideal_solar_cell_0.5_μm_thick_by_direct_absorption_percent": 13.9}, "structure": {"cell": {"a": 8.575, "b": 8.575, "c": 7.416, "beta": 125.16}, "sites": [["Zn", "4a", 0, 0.1394, 0], ["Sn", "4a", 0.0248, 0.3851, 0.5001], ["Sb", "4a", 0.1249, 0.1114, 0.7506], ["As", "4a", 0.1498, 0.3632, 0.2495]], "relaxed_in": "r²SCAN+rVV10", "starting_structure": "a calculated one from the Open Quantum Materials Database"}, "ground_state": {"method": "r²SCAN+rVV10", "program": "dft", "energy_above_hull_meV_per_atom": 12, "magnetic_order": "none"}, "notes_on_the_results": {"notes": ["Every transition is moved up by 0.34 eV, which makes the least direct gap 0.51 eV, as in HSE06. That is also its band gap.", "The transition across r²SCAN+rVV10's least direct gap, at Γ, is allowed: its Kane energy 2|p|²/m is 5.3 eV, as a mean over polarisations. Another strong transition lies only 0.11 eV higher, and isn't counted.", "Some polarisation reaches 1 per μm at 0.54 eV, and at 0.82 eV all of them do, a spread of 0.28 eV.", "Up to 8 eV, the mean ε₂, smoothed, has peaks of 15 at 2.2 eV and 19 at 4.4 eV.", "Light of 589 nm lies above the direct gap, so the index there is the real part of a complex one, which we haven't tested and which can change fast with the wavelength. The mean index doesn't rise from 656 nm to 486, where it is 4.71 and 3.48, so it has no Abbe number.", "Sunlight (AM1.5G) offers 66.4 mA/cm² above the band gap of 0.51 eV, of which a film 500 nm thick on a mirror, with no reflection at its front, absorbs 60.0. With only the radiative loss of a perfect absorber with that gap, a film's efficiency would be 13.9%. That is as uncertain as the absorption near the edge.", "The shift exceeds the gap that it corrects, so the strength of the absorption near the edge is uncertain. If p, d or f levels of Sb form a band edge, spin–orbit coupling mixes them, which can shrink the spread between polarisations.", "Spin–orbit coupling, which is left out, narrows the least direct gap by 0.14 eV, and may move the onsets by as much.", "Spin–orbit coupling may invert these bands, which would make this spectrum's edge false.", "The onsets share the error of HSE06's gap. In our tests on 27 semiconductors to which it gave under 1 eV, HSE06 missed the measured gap by 0.2 eV on average.", "The remaining notes are on the crystal's structure and ground state.", "In r²SCAN+rVV10, a gap as narrow as this crystal's is often half the real one, or less."]}, "run_times": {"this_property": ["HSE06 single point with band energies, 2 runs (8 atoms, 75 k-points): 88 s (bands at 5 k-points) and 2.0 min (bands at 3 k-points) on 16 vCPUs (AMD EPYC).", "r²SCAN+rVV10 single point with independent-particle optics, 2 runs (8 atoms, 128 k-points): 35 s (1 k-point for the optics, 11 empty bands) and 15 min (41 empty bands) on 4 vCPUs (AMD EPYC).", "Together these used 2.0 vCPU-hours."]}}